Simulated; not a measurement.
{"series": "Core levels after a step on bare InAs(110): HfL₄ dissociates at its bond to L", "what_changes": "the ligand L", "about": "These values are gathered from the members' own records, and the series may have further members that aren't given here. A pair of members is compared in the methods that have both. The methods disagree on it if two put it in opposite orders, each by more than any stated margin, and it's otherwise too close to tell if one is within that margin. Signs are counted likewise. A percentage is null where the mean size is within the margin. Agreement between methods doesn't show that they're right.", "quantities": [{"quantity": "Hf 4f7/2 binding energy from the clean face's vacuum level, in eV", "methods_and_checks": ["Plane-wave PAW DFT in VASP 6.6.1, as the difference of total energies with and without a core hole, corrected on a surface for the hole's periodic images. Each functional takes the same structure, which r²SCAN+rVV10 in our DFT code relaxed, mostly from a learned potential's proposal. Each element's binding energies are tied to one measured line, so the functionals' agreement on their size shows little, and it's their changes between members that test them. The runs have a frozen core, and on our test molecules r²SCAN's 2p shifts of Al, Si, P and S were on average 6 to 7% larger than all-electron PySCF's, by up to 0.6 eV, and some metals' were off by as large a share or more. A small shift whose initial- and final-state parts nearly cancel can be off by a larger one. A member with unlike atoms of an element gives the sort that its note names. Unless the quantity names an element, that atom can be of another element from one member to the next, as the one that binds comes first. Outside metals each face has its own zero, its vacuum level, so a change of binding energy between faces includes that of their potentials, and spectra wouldn't show it as it stands. Members can differ in their site and coverage, and their own records have the known errors."], "members": [{"member": "Cl", "note": "4f7/2 of Hf in Cl3Hf, bonded to 3 Cl, and to As of the surface; its own record has a doubt; its sort is unchecked against measurements. Its energy was slow to settle, probably as electrons drifted into a level that the hole pulls down, so every functional's value may include some or all of that transfer.", "r²SCAN": 21.9, "HSE06": 21.93, "PBEsol": 21.48}, {"member": "NMe₂", "note": "4f7/2 of Hf in C6H18HfN3, bonded to 3 N, and to As of the surface; its sort is unchecked against measurements", "r²SCAN": 20.19, "HSE06": 20.1, "PBEsol": 19.88}], "agreement": {"margin": 0.1, "all methods": {"on_each_member's_sign": {"agree": 2, "disagree": 0}, "on_each_pair's_order": {"agree": 1, "disagree": 0}}, "HSE06 against r²SCAN": {"on_each_member's_sign": {"agree": 2, "disagree": 0}, "on_each_pair's_order": {"agree": 1, "disagree": 0}, "mean_difference": -0.03, "mean_absolute_difference_as_percent_of_the_mean_size": 0.3, "mean_absolute_difference_in_changes_between_members_as_percent_of_their_mean_size": 7.0}, "PBEsol against r²SCAN": {"on_each_member's_sign": {"agree": 2, "disagree": 0}, "on_each_pair's_order": {"agree": 1, "disagree": 0}, "mean_difference": -0.365, "mean_absolute_difference_as_percent_of_the_mean_size": 1.7, "mean_absolute_difference_in_changes_between_members_as_percent_of_their_mean_size": 6.4}}}, {"quantity": "shift from the substrate's own line, of a surface atom that the species has changed, in eV", "methods_and_checks": ["Plane-wave PAW DFT in VASP 6.6.1, as the difference of total energies with and without a core hole, corrected on a surface for the hole's periodic images. Each functional takes the same structure, which r²SCAN+rVV10 in our DFT code relaxed, mostly from a learned potential's proposal. Each element's binding energies are tied to one measured line, so the functionals' agreement on their size shows little, and it's their changes between members that test them. The runs have a frozen core, and on our test molecules r²SCAN's 2p shifts of Al, Si, P and S were on average 6 to 7% larger than all-electron PySCF's, by up to 0.6 eV, and some metals' were off by as large a share or more. A small shift whose initial- and final-state parts nearly cancel can be off by a larger one. A member with unlike atoms of an element gives the sort that its note names. Unless the quantity names an element, that atom can be of another element from one member to the next, as the one that binds comes first. Outside metals each face has its own zero, its vacuum level, so a change of binding energy between faces includes that of their potentials, and spectra wouldn't show it as it stands. Members can differ in their site and coverage, and their own records have the known errors."], "members": [{"member": "Cl", "note": "3d5/2 of surface In bonded to 3 As, and to Cl of the species; its sort is unchecked against measurements", "r²SCAN": 0.1, "HSE06": 0.11, "PBEsol": 0.09}, {"member": "NMe₂", "note": "3d5/2 of surface In bonded to 3 As, and to N of the species; its sort is unchecked against measurements", "r²SCAN": -0.36, "HSE06": -0.35, "PBEsol": -0.33}], "agreement": {"margin": 0.1, "all methods": {"on_each_member's_sign": {"agree": 1, "disagree": 0, "too_close_to_tell": 1}, "on_each_pair's_order": {"agree": 1, "disagree": 0}}, "HSE06 against r²SCAN": {"on_each_member's_sign": {"agree": 1, "disagree": 0, "too_close_to_tell": 1}, "on_each_pair's_order": {"agree": 1, "disagree": 0}, "mean_difference": 0.01, "mean_absolute_difference_as_percent_of_the_mean_size": 4.3, "mean_absolute_difference_in_changes_between_members_as_percent_of_their_mean_size": 0.0}, "PBEsol against r²SCAN": {"on_each_member's_sign": {"agree": 1, "disagree": 0, "too_close_to_tell": 1}, "on_each_pair's_order": {"agree": 1, "disagree": 0}, "mean_difference": 0.01, "mean_absolute_difference_as_percent_of_the_mean_size": 8.7, "mean_absolute_difference_in_changes_between_members_as_percent_of_their_mean_size": 8.7}}}]}